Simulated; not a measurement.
{"step": "SiCl4* → SiCl3* + Cl*", "covered_by": "CH3CH(CH3)O*, 5 in the cell, or 3.7 a nm²", "face": "C54-TiSi₂(111)", "about": "Part of a network of reactions for the thermal atomic layer deposition of TiSi2 on itself. The slab was cut from the crystal at rev-vdW-DF2's lattice (a = 4.805, b = 8.267, c = 8.541 Å), and is 6.9 Å thick, with its lowest 42% of atoms held and Si outermost. In rev-vdW-DF2 it had the lowest surface energy of 26 endings of 9 low-index faces that aren't polar, each in its smallest cell, at chemical potentials midway between those of the film's equilibria with its two neighbouring solids. In rev-vdW-DF2's tests of this slab with Cl, CO and an adatom, a finer k-mesh than the energies' moved an energy of adsorption by up to 0.01 eV (1.1%), a wider cell (where the site was the same) by 0.006 eV (0.5%), and more held layers by 0.04 eV (3.5%), where the percentages are of those energies' mean size. The film is taken to be this form of the crystal, though it may grow in another, or be amorphous.", "method": "Plane-wave PAW DFT in our DFT code. rev-vdW-DF2 made the structures and vibrations, from starts that learned potentials proposed, and r²SCAN+rVV10, optB88-vdW and RPBE are single points on those structures. optB88-vdW is close kin to rev-vdW-DF2, so their agreement shows little. RPBE has no dispersion, so it binds large fragments too weakly, to the slab and to each other. A star marks what is adsorbed. Energies are electronic, with no zero-point energy unless they say so. PET-MAD ran with D3 dispersion. The slab is Ti24Si48, with its lowest 30 atoms held, in a cell of 1.36 nm² by 27.5 Å, with a dipole correction. Its k-mesh is 2×2 shifted for structures and 3×3 for energies, which are extrapolated from a Gaussian smearing of 0.2 eV. Each energy had a search for lower electronic states. rev-vdW-DF2's also tested for a magnet, and the other methods have spin only where it found one. In a bond or a structure the slab's atoms are marked (s) and the layer's (l), and z is from the slab's highest atom under the layer alone. Atoms count as bonded within 1.22 times the sum of their covalent radii plus 0.1 Å, and hollows of different stacking aren't told apart. Wavenumbers are with the slab held still, so by the reduced mass the stretch of a bond to one of its atoms is too low, by up to about half where that atom is much the lighter. The layer is held still too, so the stretch of a heavy atom's bond to one of its light atoms can be several times too low. The layer's copies are spectators, and whatever the equation names is added to them. Every structure has that same count, which stay whole on the slab but are arranged anew, and its energy is taken against the layer alone, as its own search arranged it, which needn't be the lowest way. What is added can squeeze the spectators into the rest of a small cell, which can cost more than on a wide face at this coverage. Only a metal atom that is added, bare or in a complex, may bond to spectators, and not if one of its ligands is their like. Any other bond to one counts as another species, and so as another step. Whether such a layer would form, or last at a process's temperature, isn't tested here. Each reactant and product is at its lowest found, in a cell of its own with the whole layer. But SiCl4* was sought by landing the free molecule, so a lower form may lie behind a barrier. A path may pass through such a form, and the values still count from the given one.", "the_layer_alone_in_rev-vdW-DF2": {"copies_by_their_bonds": {"O to 1 Si and 1 Ti": 3, "O to 1 Si": 2}, "it_rebuilds_the_face": "It moves atoms of the slab by up to about 1.1 Å."}, "search": "The learned potential PET-MAD began 18 scans and 40 guesses with the bonds half made, tried tops in 112 further arrangements of the spectators, and refined the lowest. DFT tried 3 of its lowest paths, and a lower one may exist. Moves between sites, of the spectators too, are taken to be faster than the step.", "known_errors": ["Against 15 barriers of small molecules on Ru, Rh, Ir and NiAl, derived from measurements (three are those of functionals that match molecular beams, one of them RPBE), the mean absolute error was 0.41 eV (46% of the mean size) in rev-vdW-DF2, 0.50 (55%) in r²SCAN+rVV10, 0.35 (39%) in optB88-vdW and 0.16 (18%) in RPBE. On average rev-vdW-DF2 put the 7 from the gas 0.56 eV (77%) too low, the 5 splittings on the surface 0.29 eV (31%) too low and the 3 recombinations 0.28 eV (22%) too high. In rev-vdW-DF2, 29 differences between them of over 0.2 eV (0.87 on average) were 58% off, and 86% had the right sign. So rev-vdW-DF2 missed our pass mark (0.2 eV and 25%, with differences under 50% off and 85% right in sign). RPBE met it. Trends between faces are barely tested. No measured case had a halogen, a precursor or a large ligand, or was on Mo or a silicide.", "That check is of clean faces. Among spectators only two values were checked, water's binding among O on Ru and CO's barrier to burning among O on Rh (with 0.44 of a layer, against the measured 0.5), and the mean absolute error was 0.18 eV (20% of the mean size) in rev-vdW-DF2, 0.33 (37%) in r²SCAN+rVV10, 0.18 (21%) in optB88-vdW and 0.27 (30%) in RPBE. These are too few for a pass.", "A lower arrangement may exist. A fragment that is no step's reactant has seldom had such a start.", "Of 161 random states and tops on covered faces, a search twice as long from another seed found one lower by over 0.1 eV for 29 (18%), by 1.12 eV at most, and only a higher one for 25. It found one for 1 of the 2 that had none.", "In 14 random cases with no spin in the narrower cells, VASP's r²SCAN+rVV10 gave the saddles' heights over their two ends within 0.008 eV of this program's on average (1.0% of their mean size), and 0.04 eV at worst."], "outcome": "The top is a saddle that was converged on DFT's forces, with a negative curvature along its mode. DFT relaxations from its two sides gave the structures before and after it. Those could stop at 0.05 eV/Å, so either may be a shelf and no true minimum.", "top_above_the_reactants_eV": {"covered": {"rev-vdW-DF2": 0.87, "r²SCAN+rVV10": 1.18, "optB88-vdW": 0.84, "RPBE": 1.09, "range": "0.34 eV, 34% of their mean size (0.34 eV without RPBE)"}, "clean": {"rev-vdW-DF2": 0.61, "r²SCAN+rVV10": 0.75, "optB88-vdW": 0.66, "RPBE": 0.91}}, "top_above_the_free_molecule_eV": {"covered": {"rev-vdW-DF2": 0.38, "r²SCAN+rVV10": 0.7, "optB88-vdW": 0.15, "RPBE": 1.32, "range": "1.17 eV, 184% of their mean size (0.55 eV without RPBE)", "signs": "agree"}, "clean": {"rev-vdW-DF2": 0.22, "r²SCAN+rVV10": 0.36, "optB88-vdW": 0.17, "RPBE": 1.13}}, "rates": {"about": "By transition-state theory, at kT/h over the highest in free energy of the top and the two sides, with no tunnelling, diffusion or count of equivalent paths. Where two fragments meet, a constant is per site, and is to be multiplied by both coverages. The adsorbate's atoms vibrate harmonically on a rigid slab, with imaginary modes and those under 50 cm⁻¹ raised to that, which understates the entropy of what is loosely bound. They leave out the layer's own vibrations and the entropy of its arrangements. The products apart have no energy here, so no rise to them is counted.", "°C": [200, 300, 400], "forward": {"rev-vdW-DF2_zero_point_change_to_the_top_eV": -0.06, "rev-vdW-DF2_prefactor_over_the_top_at_300_°C_per_s": "1.4e+13", "log10_rate_constant_per_s": {"rev-vdW-DF2": [4.4, 6.0, 7.1], "r²SCAN+rVV10": [1.1, 3.2, 4.8], "optB88-vdW": [4.8, 6.3, 7.4], "RPBE": [2.1, 4.1, 5.5], "range": [3.7, 3.1, 2.6], "range_without_RPBE": [3.7, 3.1, 2.6]}}, "from_the_gas": {"about": "Of an ideal gas that is trapped at every collision, and then either leaves or takes this step, on 15 sites a nm². It assumes a free way to where the path begins, which may be a ready hole in the layer, so the real chance may be orders of magnitude lower.", "collisions_per_site_and_s_at_10_Pa": [6200.0, 5600.0, 5200.0], "log10_chance_per_collision_if_the_way_in_is_free": {"rev-vdW-DF2": [-6.6, -5.7, -5.1], "r²SCAN+rVV10": [-10.1, -8.6, -7.6], "optB88-vdW": [-4.3, -3.8, -3.4], "RPBE": [-16.7, -14.1, -12.2], "range": [12.4, 10.3, 8.8], "range_without_RPBE": [5.8, 4.8, 4.2]}}}, "in_rev-vdW-DF2": {"apart": {"SiCl4*": "it lies clear of the slab"}, "along_the_path": {"before": {"eV_against_the_top_on_the_structures_mesh": -0.85, "parting_Si2–Cl5_Å": 2.04, "bonded": "it lies clear of the slab"}, "top": {"eV_against_the_top_on_the_structures_mesh": 0.0, "parting_Si2–Cl5_Å": 2.74, "bonded": "Cl to 1 Si"}, "after": {"eV_against_the_top_on_the_structures_mesh": -0.07, "parting_Si2–Cl5_Å": 3.29, "bonded": "Cl to 1 Si and 1 Ti"}}, "at_the_top": {"bonds_to_the_slab_Å": {"Cl5–Si(s)": [2.4]}, "own_bonds_Å": {"Cl1–Si2": 2.12, "Si2–Cl3": 2.12, "Si2–Cl4": 2.12}, "bader_charge_e": -0.81, "bader_charges_e": {"Cl1": -0.72, "Si2": 1.93, "Cl3": -0.72, "Cl4": -0.72, "Cl5": -0.58}, "work_function_eV": {"the_layer_alone": 3.44, "with_it": 4.79}, "wavenumbers_cm-1": "106i 19 24 35 48 61 71 109 123 147 156 218 402 469 472", "to_the_nearest_spectators_Å": ["Cl4–H(l) 2.57", "Cl3–H(l) 2.76", "Cl5–H(l) 2.81"], "structure_Å": "Cl1 0.00 0.00 5.22; Si2 -1.51 -1.04 4.16; Cl3 -3.35 -0.19 4.79; Cl4 -1.54 -2.94 5.10; Cl5 -1.72 -1.07 1.43; Si(s) -2.63 -2.01 -0.58; H(l) -1.15 -4.03 2.80; H(l) -3.73 2.06 3.23; H(l) -3.39 -3.29 1.87"}}, "notes": ["In RPBE the reactant lies above the free molecule at this structure, so barriers and rates from that state mean little there."], "doubts": ["Some of these results are doubtful; see the notes after them."], "notes_on_the_results": {"doubts": ["SiCl4*, with the layer, moves an atom of the slab by about 1.11 Å, so it doesn't simply lie on the face as that was cut.", "The top, with the layer, moves an atom of the slab by about 1.13 Å, so it doesn't simply lie on the face as that was cut.", "Past the top one product has yet to bond to the surface. DFT didn't follow the rest of the way, so the barrier may be too low."]}, "run_times": ["a search for a fragment's layers with the learned potential PET-MAD (204 atoms): 7,792 s on 16 vCPUs (AMD EPYC).", "anneals by molecular dynamics, and relaxations with a learned potential, and not DFT (127 atoms): 125 s on one shared H100.", "relaxations with a learned potential, and not DFT (127 atoms): 2 s on one shared H100.", "rev-vdW-DF2 relaxation of a slab in our DFT code, 4 runs (127 atoms): 166 to 323 s each on 16 vCPUs (AMD EPYC).", "rev-vdW-DF2 single point on a slab in our DFT code, with a search for lower electronic states, 4 runs (127 to 132 atoms): 37 to 637 s each on 16 vCPUs (AMD EPYC, Intel Xeon).", "a search for a fragment's poses with the learned potential PET-MAD (77 atoms): 697 s on 16 vCPUs (AMD EPYC).", "a search for a step's saddles with the learned potential PET-MAD, 2 runs (77 to 132 atoms): 1,128 to 4,342 s each on 16 vCPUs (AMD EPYC, Intel Xeon).", "a search for a fragment's poses among spectators with the learned potential PET-MAD (132 atoms): 1,232 s on 16 vCPUs (AMD EPYC).", "rev-vdW-DF2 search for a saddle and its ends in our DFT code, with the learned potential PET-MAD choosing the steps (132 atoms): 3,579 s on 16 vCPUs (Intel Xeon).", "r²SCAN+rVV10 single point on a slab in our DFT code, with a search for lower electronic states, 2 runs (127 to 132 atoms): 133 to 371 s each on 16 vCPUs (AMD EPYC, Intel Xeon).", "optB88-vdW single point on a slab in our DFT code, with a search for lower electronic states, 2 runs (127 to 132 atoms): 51 to 70 s each on 16 vCPUs (AMD EPYC, Intel Xeon).", "RPBE single point on a slab in our DFT code, with a search for lower electronic states, 2 runs (127 to 132 atoms): 39 to 93 s each on 16 vCPUs (AMD EPYC, Intel Xeon).", "rev-vdW-DF2 force constants of an adsorbate by finite differences in our DFT code (132 atoms): 1,218 s on 16 vCPUs (Intel Xeon)."]}